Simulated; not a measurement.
{"formula": "Y2Zn2In3", "space_group": "Cmcm", "property": "optical response and colour of a metal", "method": {"name": "r²SCAN", "program": "dft", "known_error": "In our tests on 21 metals, its reflectance near 633 nm missed the measured one by 4 percentage points in the median, but by 19 to 28 in copper, TiN and AuAl₂, and in an earlier test by 38 in VN."}, "notes": ["The spectrum is that of independent particles, without local fields or spin–orbit coupling. The free electrons' damping isn't calculated, but taken as 0.1 eV. The transitions between bands are smeared by 0.1 eV, and their lifetimes, which would smooth peaks and dips, are left out.", "A reflectance is a flat surface's at normal incidence, and the colour is that of its mirror reflection in daylight. They and ε are means over polarisations. The film is free-standing and has that mean ε, and the sunlight is AM1.5G. The sphere is far smaller than the wavelength, and a value for a range is a mean over photon energy.", "The lowest plasmon is taken as the first energy at which ε₁ rises through zero with an ε₂ under 2, or under 5 if that zero is sharp. The strongest peak of energy loss can lie far higher. Over 8 eV ε₁ often grazes zero, so the plasmon can be many eV wide, and another zero could have counted. Its energy hasn't been tested against measurement."], "values": {"unscreened_plasma_energy_of_free_electrons_eV": 3.06, "least_unscreened_plasma_energy_over_polarisations_eV": 2.31, "polarisation_of_plasmon_and_onset": "along a", "lowest_plasmon_eV": 12.51, "interband_onset_eV": null, "reflectance_percent": {"450 nm": 56, "550 nm": 60, "633 nm": 58, "650 nm": 57}, "permittivity_at_633_nm": {"ε1": 3.1, "ε2": 29}, "interband_ε2": {"0.5 eV": 32, "0.75 eV": 32, "1 eV": 38, "1.25 eV": 33, "1.5 eV": 26, "2 eV": 28, "3 eV": 16, "5 eV": 7.0}, "colour_CIELAB": {"L*": 81, "a*": -3, "b*": 3, "C*": 4}, "sunlight_absorbed_by_an_opaque_piece_percent": 42, "daylight_through_a_10_nm_film_percent": 17, "width_of_hyperbolic_range_eV": 0.0, "absorption_of_a_small_sphere_in_water_um2_per_um3": {"400 to 700 nm": 13, "700 to 1350 nm": 4.3}, "mean_interband_ε2_from_800_to_2500_nm": 33}, "structure": {"cell": {"a": 4.518, "b": 19.822, "c": 7.219}, "sites": [["Y", "4c", 0, 0.0449, 0.25], ["Y", "4c", 0, 0.8401, 0.25], ["Zn", "8f", 0, 0.3092, 0.5609], ["In", "4c", 0, 0.2209, 0.25], ["In", "8f", 0, 0.4339, 0.0586]], "relaxed_in": "r²SCAN", "starting_structure": "a guess, made by putting other elements into a known structure and scaling its cell"}, "ground_state": {"method": "r²SCAN", "program": "dft", "energy_above_hull_meV_per_atom": 82, "magnetic_order": "none"}, "notes_on_the_results": {"notes": ["The free electrons' plasma energy is 3.06 eV (4.1 along a, 2.5 along b and 2.3 along c). The plasmon is given for light polarised along a, where the crystal conducts best. That polarisation's ε₁ first rises through zero at 0.89 eV, but with an ε₂ of 21 that is too damped to count as a plasmon. The lowest zero that is sharp, or has little loss, is the plasmon at 12.51 eV.", "Up to 8 eV, the mean ε₂ of the transitions between bands has a local peak of 39 at 1.1 eV. For light polarised along a, the ε₂ of the transitions between bands is already over 1 at 0.3 eV, the lowest energy that is looked at, so no onset is given. A clear window, in which it stays under 1 just above the plasmon, is looked for only where the plasmon lies under 5 eV.", "At 633 nm, by axis, ε is 5.2 + 28i along a, −1.2 + 32i along b and 5.4 + 27i along c. Depending on the polarisation, it reflects 56% along a, 61% along b and 56% along c, a contrast of 6 points by the unrounded values.", "The absorption of a small sphere of it in water has no strong, clear peak between 0.5 and 5 eV, but rises to 73 μm² per μm³ by 5 eV. The sphere's plasmon needs ε₁ near −3.5 and a small ε₂.", "From 0.3 eV, the lowest energy that is looked at, to 0.88 eV, ε₁ is negative for one polarisation and positive for another, and that is the widest of several such stretches. But to count as hyperbolic it has to be larger in size than ε₂ in both, and no such range is 0.05 eV wide. Within that stretch it comes nearest at 0.59 eV, where ε is −21 + 26i along a, 25 + 31i along b and 18 + 55i along c."]}, "run_times": {"this_property": ["r²SCAN single point with independent-particle optics (14 atoms, 200 k-points, 100-point k-mesh for the optics, 197 bands, k·p interpolation between the k-points): 2.8 min on 4 vCPUs (AMD EPYC)."]}}